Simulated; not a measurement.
{"formula": "Cs4VPo4", "space_group": "P4_2/nmc", "property": "relaxed structure and formation energy", "method": {"name": "r²SCAN+rVV10", "program": "our DFT code", "known_error": "On compounds with a large volume per atom in our tests, it missed measured formation enthalpies by 0.06 eV per atom and volumes by 1.7% on average."}, "notes": ["DFT took every step of the relaxation. No distortion of lower symmetry was looked for, except any that an order of spins or orbitals brings, so the crystal may be unstable against one.", "The values with spin–orbit coupling rest on a further run, with no atom moved and the spins started along c. All the others leave it out. In our tests on six compounds, our DFT code and VASP differed by 0.01 eV per atom on average in the coupling's effect on the formation energy.", "The hull is built from a list of measured and predicted phases of these elements, in the same method. Most of those were relaxed by a learned potential and then loosely by DFT, which in a few left the potential's cell as it was.", "In our tests the cohesive energies of 22 transition metals missed by 0.4 eV per atom on average, and a compound carries its elements' errors in proportion.", "Without spin–orbit coupling, which lowers free atoms of Tl, Pb, Bi and Po, the cohesive energy is too high.", "The density takes Po's mass number as 209.", "The formation energy is relative to bcc Cs, bcc V and simple cubic Po.", "Our list of phases has no other structure of this formula, so none was compared.", "Nearly all the compounds of Po from which the hull is built are copies of like elements' compounds, so a missing competing phase is likelier than usual.", "Polonium has no stable isotope, so this crystal is radioactive.", "Its gap is called direct or indirect in the zone of the magnetic cell, which is twice as large as the crystal's primitive cell and folds its bands.", "Its band edges weren't searched for again with spin–orbit coupling, so its gap with that may be too wide. Its two gaps alone don't show whether spin–orbit coupling has inverted the bands.", "Without spin–orbit coupling, the gap in r²SCAN+rVV10 of a compound of Pb, Bi or Po can be far wider than the real one, as it is in PbTe and Bi₂Te₃.", "With spin–orbit coupling a gap in r²SCAN+rVV10 is usually too narrow, unless the bands are inverted, so it needn't be nearer the real one than the gap without.", "r²SCAN+rVV10 can choose the wrong magnetic order, or give one to a crystal that really has none."], "caution": "Some of these results are doubtful; see the notes after them.", "structure": {"origin_choice": 2, "cell": {"a": 10.747, "c": 7.978}, "sites": [["Cs", "8g", 0.25, 0.0272, 0.5872], ["V", "2a", 0.75, 0.25, 0.75], ["Po", "8g", 0.25, 0.5409, 0.0719]], "relaxed_in": "r²SCAN+rVV10", "before_relaxation": {"source": "a guess, made by putting other elements into another crystal's structure, with its cell estimated from like compounds, by learned potentials and a fit to DFT's volumes", "space_group": "P4_2/nmc", "origin_choice": 2, "cell": {"a": 10.906, "c": 8.159}, "sites": [["Cs", "8g", 0.25, 0.0294, 0.5808], ["V", "2a", 0.75, 0.25, 0.75], ["Po", "8g", 0.25, 0.5471, 0.0718]]}}, "values": {"formation_energy_eV_per_atom": -0.842, "energy_above_hull_meV_per_atom": 38, "cohesive_energy_eV_per_atom": 2.82, "band_gap_eV": 0.38, "gap_is_direct": false, "least_direct_gap_eV": 0.41, "density_g_per_cm3": 5.11, "volume_Å3_per_atom": 51.19, "magnetic_order": "antiferromagnetic", "kind_of_order_is_decided_in_this_method": false, "net_moment_μB_per_formula_unit": 0.0, "formation_energy_with_spin_orbit_eV_per_atom": -0.777, "band_gap_with_spin_orbit_eV": 0.23, "dimensions_of_bonding": 3, "is_polar": false, "nearest_neighbours_Å": {"V–Po": 2.66, "Cs–Po": 3.94}, "neighbours": {"Cs": "6 Po (5 at 3.94 and 1 at 4.18 Å), 1 V at 4.01 Å and 1 Cs at 4.79 Å", "V": "4 Po at 2.66 Å [tetrahedron, angles 107 to 115°]", "Po": "1 V at 2.66 Å and 6 Cs (5 at 3.94 and 1 at 4.18 Å)"}, "lowest_mixture_of_other_formulas": [{"formula": "CsPo", "space_group": "Pbam", "share_of_atoms": 0.444, "formation_energy_eV_per_atom": -0.966, "structure_is_by_analogy": true}, {"formula": "Cs5Po3", "space_group": "I4/m", "share_of_atoms": 0.356, "formation_energy_eV_per_atom": -1.105, "structure_is_by_analogy": true}, {"formula": "V5Po4", "space_group": "C2/m", "share_of_atoms": 0.2, "formation_energy_eV_per_atom": -0.29, "structure_is_by_analogy": true}], "energy_above_that_mixture_meV_per_atom": 38}, "notes_on_the_results": {"notes": ["The relaxed crystal is itself among the listed phases, one built by analogy with a form of Cs₄VTe₄.", "The magnetic order is undecided, since the lowest states are too close to rank with confidence. The spins lie 8.0 Å or more apart and hardly couple, so they would be paramagnetic at all but the lowest temperatures.", "The gap depends on the order: in r²SCAN+rVV10 and on the same k-points, another state, with a net moment of 1.0 μB per formula unit, has a gap that is 0.09 eV narrower."]}, "run_times": {"relaxation_and_ground_state": ["Our DFT code, r²SCAN+rVV10 single point, 4 runs (spin-polarised): from 60 s (18 atoms, 3×3×3 k-mesh) to 1.8 min (36 atoms, 8 k-points, light settings) on 16 vCPUs (Intel Xeon), summing to 5.2 min.", "Our DFT code, r²SCAN+rVV10 single point, 3 runs (18 atoms, 16 k-points, light settings): from 69 s to 2.3 min (spin-polarised) on 4 vCPUs (Intel Xeon), summing to 5.7 min.", "Our DFT code, r²SCAN+rVV10 relaxation, 5 runs (spin-polarised): from 4.2 min (18 atoms, 64 k-points, 2 steps) to 18 min (36 atoms, 32 k-points, 2 steps) on 16 vCPUs (Intel Xeon), summing to 54 min.", "Our DFT code, r²SCAN+rVV10 single point with band energies, 3 runs (36 atoms, spin-polarised): from 4.0 min (8 k-points, bands at 14 k-points) to 20 min (32 k-points, bands at 22 k-points) on 16 vCPUs (Intel Xeon), summing to 30 min.", "Our DFT code, r²SCAN+rVV10+SOC single point with band energies (36 atoms, 8 k-points, bands at 14 k-points): 39 min on 16 vCPUs (AMD EPYC).", "Together these used 35 vCPU-hours."]}}